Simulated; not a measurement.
{"formula": "FeMoO4Cl", "space_group": "P4/nmm", "property": "electric field gradients and quadrupole couplings", "method": {"name": "r²SCAN+U (U = 2.5 eV on Fe and 2.7 eV on Mo)", "program": "dft", "known_error": "In our tests on 74 crystals, none a known magnet or with a U, 83 quadrupole couplings lay typically 10% from the measured ones, but small ones can be far off, and in four salts with nearly degenerate d orbitals Fe's Mössbauer splittings were mostly 1.6 to 3 times too large."}, "notes": ["The gradients are for atoms at rest. Vzz is the tensor's principal value of largest size. A coupling is the size of eQVzz/h, for the isotope's tabulated quadrupole moment Q (Stone, IAEA, INDC(NDS)-0833, 2021).", "The gradients are those of the magnetic state, whose order, uneven filling of the orbitals or slight distortion can give a site a gradient or an asymmetry that the structure's symmetry forbids. Where it makes a site's atoms differ, the largest is given. An NQR line leaves out the hyperfine field of that order, which would split it.", "The remaining notes are on the crystal's structure and ground state.", "In our tests on oxides, the gap in r²SCAN with a U missed measured ones by 0.5 eV on average, and was about as often too wide as too narrow.", "r²SCAN+U can choose the wrong magnetic order, or give one to a crystal that really has none."], "structure": {"origin_choice": 2, "cell": {"a": 6.712, "c": 5.276}, "sites": [["Fe", "2c", 0.25, 0.25, 0.2674], ["Mo", "2a", 0.75, 0.25, 0], ["O", "8i", 0.25, 0.5367, 0.1951], ["Cl", "2c", 0.25, 0.25, 0.6925]], "relaxed_in": "r²SCAN+U (U = 2.5 eV on Fe and 2.7 eV on Mo)", "starting_structure": "a measured one from the Crystallography Open Database"}, "values": {"sites": {"Fe": {"Vzz_1e21_V_per_m2": 5.45, "asymmetry": 0.0}, "Mo": {"Vzz_1e21_V_per_m2": 2.23, "asymmetry": 0.01, "isotope": "95Mo", "quadrupole_coupling_size_MHz": 1.19, "highest_NQR_line_MHz": 0.357}, "O": {"Vzz_1e21_V_per_m2": 4.55, "asymmetry": 0.3, "isotope": "17O", "quadrupole_coupling_size_MHz": 2.82, "highest_NQR_line_MHz": 0.831}, "Cl": {"Vzz_1e21_V_per_m2": 12.4, "asymmetry": 0.0, "Vzz_axis": "along c (towards a neighbouring Fe)", "isotope": "35Cl", "quadrupole_coupling_size_MHz": 24.5, "highest_NQR_line_MHz": 12.3}}}, "ground_state": {"method": "r²SCAN+U", "program": "dft", "energy_above_hull_meV_per_atom": 0, "magnetic_order": "antiferromagnetic"}, "notes_on_the_results": {"notes": ["By Löwdin's projections, Cl's p orbital along the axis of Vzz holds 1.74 electrons, and the two across it 1.92 each on average. These counts move charge from anions to cations, so they compare only between sites with like neighbours, and to about 0.03 electron. In our tests an imbalance of under 0.2 electron followed the gradient poorly."]}, "run_times": {"this_property": ["r²SCAN+U single point with electric field gradients (28 atoms, 96 k-points, spin-polarised): 24 s on 16 vCPUs (AMD EPYC).", "r²SCAN+U single point (28 atoms, 96 k-points, spin-polarised): 32 s on 16 vCPUs (AMD EPYC).", "Together these used 15 vCPU-minutes."]}}